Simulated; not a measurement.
{"formula": "Pb2MnReO6", "space_group": "C2/m", "property": "relaxed structure and formation energy", "method": {"name": "r²SCAN+U (U = 1.7 eV on Mn)", "program": "dft", "known_error": "On oxides and halides with a U in our tests, it missed measured formation enthalpies by 0.03 eV per atom and volumes by 1% on average. Its competing phases and elements may have used any of our builds. Put on one zero, their energies agreed within 0.13 meV per atom in nine of ten, but about one magnetic run in fifty ended in another state."}, "notes": ["The values with spin–orbit coupling rest on a further run, with no atom moved and the spins started along c. All the others leave it out. In our tests on four compounds of Pb, formation energies lay 0.12 eV per atom below measured enthalpies on average without the coupling, and 0.03 below with it.", "The hull is built from a list of measured and predicted phases of these elements, in the same method. Most of those were relaxed by a learned potential and then loosely by DFT, which in a few left the potential's cell as it was.", "The energies of the metals with a U, and of O₂, F₂ and Cl₂, each have a shift that is fitted to measured formation enthalpies.", "The states at the Fermi level are averaged over about 0.1 eV.", "A label such as Pb1 counts that element's sites, in the structure's order.", "The crystal's structure is within 0.1 Å of space group I4/m.", "The formation energy is relative to fcc Pb, Mn's fitted energy, hcp Re and O₂'s fitted energy.", "The magnetic orders were compared without spin–orbit coupling, which is strong on Re, and can change which is lowest.", "r²SCAN+U can choose the wrong magnetic order, or give one to a crystal that really has none."], "caution": "Some of these results are doubtful; see the notes after them.", "structure": {"cell": {"a": 17.798, "b": 8.232, "c": 5.629, "beta": 108.42}, "sites": [["Pb", "4g", 0, 0.2493, 0], ["Pb", "8j", 0.1666, 0.2498, 0.6735], ["Mn", "2c", 0, 0, 0.5], ["Mn", "4i", 0.3333, 0, 0.8302], ["Re", "2d", 0, 0.5, 0.5], ["Re", "4i", 0.1667, 0, 0.1665], ["O", "4h", 0, 0.2652, 0.5], ["O", "4i", 0.0713, 0, 0.8874], ["O", "4i", 0.1058, 0, 0.3896], ["O", "4i", 0.2276, 0, 0.9394], ["O", "4i", 0.2618, 0, 0.4423], ["O", "4i", 0.4046, 0, 0.2217], ["O", "4i", 0.4392, 0, 0.7248], ["O", "8j", 0.1668, 0.2349, 0.1595]], "relaxed_in": "r²SCAN+U (U = 1.7 eV on Mn)", "before_relaxation": {"source": "a calculated one from the Materials Project", "space_group": "C2/m", "cell": {"a": 18.094, "b": 8.279, "c": 5.724, "beta": 108.31}, "sites": [["Pb", "4g", 0, 0.2551, 0], ["Pb", "8j", 0.167, 0.2495, 0.6937], ["Mn", "2c", 0, 0, 0.5], ["Mn", "4i", 0.3328, 0, 0.8208], ["Re", "2d", 0, 0.5, 0.5], ["Re", "4i", 0.1666, 0, 0.1642], ["O", "4h", 0, 0.2663, 0.5], ["O", "4i", 0.078, 0, 0.867], ["O", "4i", 0.1008, 0, 0.3621], ["O", "4i", 0.2325, 0, 0.948], ["O", "4i", 0.2593, 0, 0.4421], ["O", "4i", 0.4043, 0, 0.2215], ["O", "4i", 0.4403, 0, 0.7324], ["O", "8j", 0.1672, 0.2363, 0.1459]]}}, "values": {"formation_energy_eV_per_atom": -1.685, "energy_above_hull_meV_per_atom": 18, "band_gap_eV": 0.0, "states_at_fermi_level_per_eV_per_atom": 0.25, "unenhanced_sommerfeld_coefficient_mJ_per_K2_per_mol_of_atoms": 0.58, "density_g_per_cm3": 9.57, "volume_Å3_per_atom": 13.04, "magnetic_order": "ferrimagnetic", "kind_of_order_is_decided_in_this_method": true, "net_moment_μB_per_formula_unit": 4.0, "formation_energy_with_spin_orbit_eV_per_atom": -1.613, "band_gap_with_spin_orbit_eV": 0.0, "states_at_fermi_level_with_spin_orbit_per_eV_per_atom": 0.26, "dimensions_of_bonding": 3, "is_polar": false, "nearest_neighbours_Å": {"Re–O": 1.9, "Mn–O": 2.15, "Pb–O": 2.57}, "neighbours": {"Pb1 and Pb2": "8 O at 2.57 to 2.90 Å [4 more O at 3.14 to 3.19 Å]", "Mn1 and Mn2": "6 O at 2.15 to 2.18 Å [MnO₆ octahedron]", "Re1 and Re2": "6 O at 1.90 to 1.93 Å [ReO₆ octahedron]", "O1 and O8": "1 Re at 1.93 Å, 1 Mn at 2.18 Å (Re–O–Mn 177 to 180°) and 4 Pb at 2.74 to 2.90 Å", "O2, O3, O4, O5, O6 and O7": "1 Re at 1.90 to 1.92 Å, 1 Mn at 2.15 to 2.17 Å (Re–O–Mn 156 to 157°) and 2 Pb at 2.57 to 2.62 Å"}, "shortest_distances_of_other_pairs_Å": {"Pb–Re": 3.45, "Pb–Mn": 3.47, "Pb–Pb": 3.93, "Mn–Re": 3.97}, "lowest_mixture_of_other_formulas": [{"formula": "Pb4Re6O19", "space_group": "I23", "share_of_atoms": 0.322, "formation_energy_eV_per_atom": -1.718, "structure_is_from": "Alexandria"}, {"formula": "PbO", "space_group": "P4/nmm", "share_of_atoms": 0.244, "formation_energy_eV_per_atom": -1.322, "structure_is_from": "the Materials Project"}, {"formula": "Mn3O4", "space_group": "I4_1/amd", "share_of_atoms": 0.233, "formation_energy_eV_per_atom": -2.061}, {"formula": "PbReO4", "space_group": "Cmcm", "share_of_atoms": 0.2, "formation_energy_eV_per_atom": -1.727, "structure_is_by_analogy": true}], "energy_above_that_mixture_meV_per_atom": 18}, "notes_on_the_results": {"notes": ["DFT reaches this structure both by itself and after a learned potential has taken the relaxation's first steps. No distortion of lower symmetry was looked for, except any that an order of spins or orbitals brings, so the crystal may be unstable against one.", "Through its 8 O, each Pb shares edges with 6 Pb, 4 Mn and 4 Re, and corners with 4 Pb. Through its 6 O, each Mn shares edges with 8 Pb, and corners with 6 Re. Through its 6 O, each Re shares edges with 8 Pb, and corners with 6 Mn.", "Another structure of this formula, one from the Materials Project in space group C2/m, is level with the crystal, and its volume is about 2% larger.", "Occupations of the d shells' natural orbitals, out of 1 for each spin, with U = 1.7 eV on Mn: Mn1, majority 0.99 × 3, 0.98 × 2 and minority 0.09 × 2, 0.04 × 3; Mn2, majority 0.99 × 3, 0.98 × 2 and minority 0.09 × 2, 0.04 × 2, 0.03.", "The electrons with a U may settle in several states, and this is the lowest that a search found in this cell.", "The crystal comes out as a metal with its U, which suits insulators: a U favours moments, and an order of charges or orbitals that would open a gap can be missed."]}, "run_times": {"relaxation_and_ground_state": ["The learned potential PET-OMat, first guess at the structure, which DFT may not use (30 atoms): 10 s on 4 vCPUs (AMD EPYC).", "r²SCAN+U single point, 44 runs (spin-polarised): from 11 s (30 atoms, 24 k-points) to 46 s (60 atoms, 36 k-points, light settings) on 16 vCPUs (AMD EPYC), summing to 18 min.", "r²SCAN+U single point, 2 runs (30 atoms, 16 k-points, spin-polarised, light settings): 19 s each on 4 vCPUs (AMD EPYC).", "r²SCAN+U search for the lowest filling of the orbitals, 3 runs (30 atoms, 9 k-points, spin-polarised, light settings): 18 s to 2.6 min each on 4 vCPUs (AMD EPYC), summing to 5.0 min.", "r²SCAN+U relaxation, 8 runs (spin-polarised): from 54 s (30 atoms, 48 k-points, 7 steps) to 3.4 min (60 atoms, 72 k-points, 12 steps) on 16 vCPUs (AMD EPYC), summing to 17 min.", "r²SCAN+U single point, 5 runs (spin-polarised, light settings): from 4.1 min (30 atoms, 64 k-points) to 13 min (60 atoms, 36 k-points) on 16 vCPUs (AMD EPYC), summing to 34 min.", "r²SCAN+U single point with band energies, 2 runs (30 atoms, 270 k-points, spin-polarised): 76 s (bands at 67 k-points) and 1.9 min (bands at 150 k-points) on 16 vCPUs (AMD EPYC).", "r²SCAN+U single point with density of states (30 atoms, 48 k-points, 384-point k-mesh for the density of states, spin-polarised): 52 s on 16 vCPUs (AMD EPYC).", "r²SCAN+U+SOC single point with density of states (30 atoms, 48 k-points, 384-point k-mesh for the density of states): 2.4 min on 16 vCPUs (AMD EPYC).", "Together these used 21 vCPU-hours."]}}